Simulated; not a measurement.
{"formula": "C3H8N10O4", "space_group": "P-1", "property": "electric field gradients and quadrupole couplings", "method": {"name": "r²SCAN+rVV10", "program": "dft", "known_error": "In our tests on 74 crystals, 83 quadrupole couplings of various elements lay typically 10% from the measured ones, and within 25% four times in five, though small ones can be far off."}, "notes": ["The gradients are for atoms at rest. Vzz is the tensor's principal value of largest size. A coupling is the size of eQVzz/h, for the isotope's tabulated quadrupole moment Q (Stone, IAEA, INDC(NDS)-0833, 2021). A site's number counts its element's sites in the structure's order.", "Our tests had no ²H, and no ¹⁴N in a molecule. Where water or a CH₃, NH₃ or NH₄ group turns, a measured coupling is an average, and can be far smaller."], "caution": "Some of these results are doubtful; see the notes after them.", "structure": {"cell": {"a": 6.36, "b": 8.482, "c": 8.711, "alpha": 101.81, "beta": 88.85, "gamma": 98.8}, "sites": [["C", "2i", 0.133, 0.2381, 0.0226], ["C", "2i", 0.2477, 0.627, 0.4982], ["C", "2i", 0.252, 0.7935, 0.5015], ["H", "2i", 0.1509, 0.8121, 0.8808], ["H", "2i", 0.1534, 0.7209, 0.0426], ["H", "2i", 0.1674, 0.0323, 0.271], ["H", "2i", 0.1531, 0.3265, 0.823], ["H", "2i", 0.1809, 0.2276, 0.3535], ["H", "2i", 0.4005, 0.2125, 0.1284], ["H", "2i", 0.4867, 0.2235, 0.8078], ["H", "2i", 0.5199, 0.4213, 0.8758], ["O", "2i", 0.2921, 0.0684, 0.5823], ["O", "2i", 0.3001, 0.3898, 0.5639], ["O", "2i", 0.3383, 0.6068, 0.7464], ["O", "2i", 0.4008, 0.9298, 0.7392], ["N", "2i", 0.0784, 0.7812, 0.9769], ["N", "2i", 0.1303, 0.1412, 0.2568], ["N", "2i", 0.1377, 0.6557, 0.2773], ["N", "2i", 0.1756, 0.5451, 0.3571], ["N", "2i", 0.1839, 0.8067, 0.3617], ["N", "2i", 0.2385, 0.3077, 0.9133], ["N", "2i", 0.2396, 0.1856, 0.1271], ["N", "2i", 0.2994, 0.5369, 0.6101], ["N", "2i", 0.3185, 0.9393, 0.6156], ["N", "2i", 0.4591, 0.3117, 0.9012]], "relaxed_in": "r²SCAN+rVV10", "starting_structure": "a measured one from the Crystallography Open Database"}, "values": {"sites": {"C1": {"Vzz_1e21_V_per_m2": 2.53, "asymmetry": 0.06}, "C2": {"Vzz_1e21_V_per_m2": 1.88, "asymmetry": 0.23}, "C3": {"Vzz_1e21_V_per_m2": 1.83, "asymmetry": 0.25}, "H1": {"Vzz_1e21_V_per_m2": 3.57, "asymmetry": 0.15, "isotope": "2H", "quadrupole_coupling_size_MHz": 0.246, "highest_NQR_line_MHz": 0.194}, "H2": {"Vzz_1e21_V_per_m2": 3.53, "asymmetry": 0.16, "isotope": "2H", "quadrupole_coupling_size_MHz": 0.244, "highest_NQR_line_MHz": 0.193}, "H3": {"Vzz_1e21_V_per_m2": 3.29, "asymmetry": 0.18, "isotope": "2H", "quadrupole_coupling_size_MHz": 0.227, "highest_NQR_line_MHz": 0.181}, "H4": {"Vzz_1e21_V_per_m2": 3.3, "asymmetry": 0.22, "isotope": "2H", "quadrupole_coupling_size_MHz": 0.228, "highest_NQR_line_MHz": 0.184}, "H5": {"Vzz_1e21_V_per_m2": 3.38, "asymmetry": 0.18, "isotope": "2H", "quadrupole_coupling_size_MHz": 0.233, "highest_NQR_line_MHz": 0.185}, "H6": {"Vzz_1e21_V_per_m2": 3.44, "asymmetry": 0.19, "isotope": "2H", "quadrupole_coupling_size_MHz": 0.238, "highest_NQR_line_MHz": 0.19}, "H7": {"Vzz_1e21_V_per_m2": 3.41, "asymmetry": 0.18, "isotope": "2H", "quadrupole_coupling_size_MHz": 0.236, "highest_NQR_line_MHz": 0.187}, "H8": {"Vzz_1e21_V_per_m2": 3.51, "asymmetry": 0.17, "isotope": "2H", "quadrupole_coupling_size_MHz": 0.243, "highest_NQR_line_MHz": 0.192}, "O1": {"Vzz_1e21_V_per_m2": -22.3, "asymmetry": 0.65, "isotope": "17O", "quadrupole_coupling_size_MHz": 13.8, "highest_NQR_line_MHz": 3.87}, "O2": {"Vzz_1e21_V_per_m2": -21.8, "asymmetry": 0.73, "isotope": "17O", "quadrupole_coupling_size_MHz": 13.5, "highest_NQR_line_MHz": 3.74}, "O3": {"Vzz_1e21_V_per_m2": -22.5, "asymmetry": 0.65, "isotope": "17O", "quadrupole_coupling_size_MHz": 13.9, "highest_NQR_line_MHz": 3.91}, "O4": {"Vzz_1e21_V_per_m2": -22.2, "asymmetry": 0.71, "isotope": "17O", "quadrupole_coupling_size_MHz": 13.8, "highest_NQR_line_MHz": 3.82}, "N1": {"Vzz_1e21_V_per_m2": -8.18, "asymmetry": 0.36, "Vzz_axis": "at 81° to the line to its nearest atom, an H", "isotope": "14N", "quadrupole_coupling_size_MHz": 4.04, "highest_NQR_line_MHz": 3.4}, "N2": {"Vzz_1e21_V_per_m2": -12.0, "asymmetry": 0.86, "Vzz_axis": "at 64° to the line to its nearest atom, an H", "isotope": "14N", "quadrupole_coupling_size_MHz": 5.92, "highest_NQR_line_MHz": 5.71}, "N3": {"Vzz_1e21_V_per_m2": -8.52, "asymmetry": 0.61, "Vzz_axis": "at 55° to its shortest bond (to N)", "isotope": "14N", "quadrupole_coupling_size_MHz": 4.21, "highest_NQR_line_MHz": 3.8}, "N4": {"Vzz_1e21_V_per_m2": -9.34, "asymmetry": 0.17, "Vzz_axis": "at 62° to its shortest bond (to N)", "isotope": "14N", "quadrupole_coupling_size_MHz": 4.62, "highest_NQR_line_MHz": 3.66}, "N5": {"Vzz_1e21_V_per_m2": -9.22, "asymmetry": 0.16, "Vzz_axis": "at 45° to its shortest bond (to C)", "isotope": "14N", "quadrupole_coupling_size_MHz": 4.56, "highest_NQR_line_MHz": 3.6}, "N6": {"Vzz_1e21_V_per_m2": -11.5, "asymmetry": 0.47, "Vzz_axis": "at 83° to the line to its nearest atom, an H", "isotope": "14N", "quadrupole_coupling_size_MHz": 5.68, "highest_NQR_line_MHz": 4.93}, "N7": {"Vzz_1e21_V_per_m2": -11.0, "asymmetry": 0.49, "Vzz_axis": "at 83° to the line to its nearest atom, an H", "isotope": "14N", "quadrupole_coupling_size_MHz": 5.45, "highest_NQR_line_MHz": 4.75}, "N8": {"Vzz_1e21_V_per_m2": -1.64, "asymmetry": 0.4, "Vzz_axis": "at 60° to its shortest bond (to O)", "isotope": "14N", "quadrupole_coupling_size_MHz": 0.81, "highest_NQR_line_MHz": 0.687}, "N9": {"Vzz_1e21_V_per_m2": -1.59, "asymmetry": 0.3, "Vzz_axis": "at 61° to its shortest bond (to O)", "isotope": "14N", "quadrupole_coupling_size_MHz": 0.786, "highest_NQR_line_MHz": 0.647}, "N10": {"Vzz_1e21_V_per_m2": -11.9, "asymmetry": 0.79, "Vzz_axis": "at 63° to the line to its nearest atom, an H", "isotope": "14N", "quadrupole_coupling_size_MHz": 5.89, "highest_NQR_line_MHz": 5.58}}}, "ground_state": {"method": "r²SCAN+rVV10", "program": "dft", "energy_above_hull_meV_per_atom": 493, "magnetic_order": "none"}, "notes_on_the_results": {"notes": ["By Löwdin's projections, N10's p orbital along the axis of Vzz holds 1.78 electrons, and the two across it 1.17 each on average; N2's p orbital along the axis of Vzz holds 1.79 electrons, and the two across it 1.17 each on average; N6's p orbital along the axis of Vzz holds 1.67 electrons, and the two across it 1.16 each on average. These counts move charge from anions to cations, so they compare only between sites with like neighbours, and to about 0.03 electron. In our tests such counts followed large changes of a gradient, but not always those of about 10%.", "Where the asymmetry is near 1, Vzz's sign and axis say little.", "The remaining notes are on the crystal's structure and ground state.", "The crystal's relaxation moved far from the starting structure.", "Its volume ends 9% smaller than in the measured structure from which it began. The calculation leaves out thermal and zero-point expansion.", "In our tests on crystals of molecules, so narrow a gap in r²SCAN+rVV10 was typically 25 to 40% narrower than HSE06's, which may itself be too narrow."]}, "run_times": {"this_property": ["r²SCAN+rVV10 single point with electric field gradients (50 atoms, 96 k-points): 27 s on 16 vCPUs (AMD EPYC).", "r²SCAN+rVV10 single point (50 atoms, 96 k-points): 34 s on 16 vCPUs (AMD EPYC).", "Together these used 16 vCPU-minutes."]}}